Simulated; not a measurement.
{"formula": "NbV3Ru4", "space_group": "P4/mmm", "property": "phonon-limited electrical resistivity", "method": {"name": "An attempt at harmonic phonons and their coupling to each spin's electrons by linear response in PBEsol, without spin–orbit coupling", "program": "dft", "known_error": "It leaves out magnons and disorder of the spins, and in our tests it gave 0.24 to 0.79 times the measured resistivities of seven magnets that are ordered at 300 K, and Fe's current a polarisation of 21%, against 77% measured in a film (arXiv:2412.20531)."}, "notes": ["It's in PBEsol since we don't run r²SCAN's linear response on magnets.", "The remaining notes are on the crystal's structure and ground state.", "r²SCAN can give a metal moments that are too large, or that the real one lacks, and can choose the wrong order."], "caution": "The crystal's structure or ground state is in some doubt; see the notes after the results.", "structure": {"cell": {"a": 2.946, "c": 12.925}, "sites": [["Nb", "1a", 0, 0, 0], ["V", "1b", 0, 0, 0.5], ["V", "2g", 0, 0, 0.2595], ["Ru", "2h", 0.5, 0.5, 0.1554], ["Ru", "2h", 0.5, 0.5, 0.3829]], "relaxed_in": "r²SCAN", "starting_structure": "a guess, made by putting other elements into another crystal's structure, and relaxing or resizing it with learned potentials"}, "values": {"resistivity_300K_microohm_cm": null}, "ground_state": {"method": "r²SCAN", "program": "dft", "energy_above_hull_meV_per_atom": 10, "magnetic_order": "antiferromagnetic", "kind_of_order_is_decided_in_this_method": false}, "notes_on_the_results": {"notes": ["No value is given. PBEsol loses its moments, so the response would be of another state than the ground state's. Either state may be the real one.", "The remaining notes are on the crystal's structure and ground state.", "The magnetic order is undecided, since the lowest states are too close to rank with confidence."]}, "run_times": {"this_property": ["PBEsol single point, 3 runs (16 atoms): from 20 s (392 k-points) to 75 s (392 k-points, spin-polarised) on 4 vCPUs (Intel Xeon), summing to 2.2 min.", "PBEsol relaxation (16 atoms, 162 k-points, 6 steps): 33 s on 4 vCPUs (Intel Xeon).", "Together these used 11 vCPU-minutes."]}}